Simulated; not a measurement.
{"material": "Cu(111) on Pd₂Si(0001) (Fe₂P structure)", "family": "metal films on silicides and a germanide", "design": {"metal": "Cu(111)", "substrate": "Pd2Si(0001)"}, "interface": "Cu(111) on Pd₂Si(0001) (Fe₂P structure)", "metal_structure": "fcc", "model": "A clean film on a clean face, at 0 K. It is strained to a common cell with at least six of its atoms to a layer, and never to a smaller one or a multiple of that, even where the two lattices match, so it usually meets the face at many different sites. The work of adhesion is the work to part them, or twice the metal's surface energy if that is less. The contact angle follows from it by the Young–Dupré equation.", "method": "r²SCAN+rVV10 with PAW at 450 eV, in the DFT code. The learned potential PET-MAD searched for the face's reconstruction and the film's placing, and DFT relaxed the lowest that it found, with the ceramic's lower half held and the film's outer layers rigid. There is no dipole correction. Each material's crystal and surface energy, and an insulator's band edges, were calculated once beforehand, and aren't among this design's timed runs.", "check_against_measurements": {"summary": "No measurement of wetting was found for these crystals, so the values are unchecked. On insulating oxides and halides, the same method's changes were 0.73 J/m² off, against 0.84 for predicting none.", "properties": {}}, "known_limit": "The work to part is the strained film's, while the metal's surface energy is the unstrained one. The contact angle, the cap on the work of adhesion and any interface energy therefore mix the two, and may be biased where the strain changes the film's area by over 5%, as it does in this cell. The size of that bias wasn't calculated.", "work_of_adhesion_J_per_m2": 2.97, "work_to_part_J_per_m2": 2.97, "work_to_part_before_sides_relax_J_per_m2": 3.1, "work_to_part_by_PET_MAD_J_per_m2": 2.56, "given_back_as_sides_relax_J_per_m2": {"film": 0.05, "ceramic": 0.07}, "contact_angle_degrees": 53, "metal_surface_energy_J_per_m2": 1.85, "ceramic_surface_energy_mean_of_both_faces_J_per_m2": 1.91, "first_layer_above_highest_ceramic_atom_angstrom": 1.97, "first_layer_to_nearest_ceramic_atom": {"Cu–Pd": {"least_angstrom": 2.54, "mean_angstrom": 2.58, "film_atoms": 7, "film_atoms_near_the_least": 7, "near_means_within_angstrom": 0.35}, "Cu–Si": {"least_angstrom": 2.47, "mean_angstrom": 3.05, "film_atoms": 7, "film_atoms_near_the_least": 3, "near_means_within_angstrom": 0.35}}, "in_the_top_angstrom_of_a_cell_of_the_bare_face": "1 Si and 3 Pd", "area_angstrom2": 36.1, "film_principal_strains": [-0.0303, -0.0303], "angle_as_laid_between_film_shortest_in_plane_bond_and_face_shortest_repeat_degrees": 19.1, "k_mesh": [5, 5, 1], "crystals": ["Pd₂Si is indexed in P-62m, with a = 6.460 Å, c = 3.479 Å, as DFT relaxed it. It started from the Crystallography Open Database's entry 9017376, which PET-MAD relaxed first."], "structure_relaxed_by_PET_MAD": {"cell_angstrom": [[-3.23, 5.595, 0.0], [-6.46, 0.0, 0.0], [0.0, 0.0, 28.106]], "elements": ["Pd", "Pd", "Pd", "Si", "Si", "Pd", "Pd", "Pd", "Si", "Pd", "Pd", "Pd", "Si", "Si", "Pd", "Pd", "Pd", "Si", "Pd", "Pd", "Pd", "Si", "Si", "Pd", "Pd", "Pd", "Si", "Cu", "Cu", "Cu", "Cu", "Cu", "Cu", "Cu", "Cu", "Cu", "Cu", "Cu", "Cu", "Cu", "Cu", "Cu", "Cu", "Cu", "Cu", "Cu", "Cu", "Cu", "Cu", "Cu", "Cu", "Cu", "Cu", "Cu", "Cu"], "positions_angstrom": [[-1.777, 0.001, 5.5], [-5.573, 1.537, 5.502], [-2.344, 4.056, 5.5], [-6.461, 3.729, 5.772], [-3.232, 1.864, 5.774], [-7.177, 5.592, 7.216], [-4.488, 3.417, 7.216], [-1.259, 2.177, 7.217], [-3.231, 5.594, 7.144], [-1.71, 0.0, 8.963], [-5.605, 1.481, 8.963], [-2.375, 4.114, 8.963], [-6.46, 3.73, 8.963], [-3.23, 1.865, 8.963], [-3.899, -0.006, 10.722], [-4.522, 3.385, 10.721], [-1.275, 2.221, 10.719], [-0.0, 0.001, 10.71], [-4.919, 5.616, 12.456], [-5.603, 1.458, 12.455], [-8.861, 4.125, 12.452], [-6.46, 3.735, 12.544], [-3.231, 1.867, 12.607], [-3.93, -0.038, 14.137], [-4.531, 3.426, 14.136], [-1.232, 2.222, 14.136], [-3.23, 5.602, 14.348], [-7.846, 7.711, 16.338], [-9.696, 9.34, 16.121], [-8.32, 5.33, 16.4], [-5.572, 8.553, 16.334], [-10.141, 6.942, 16.4], [-4.169, 4.559, 16.395], [-5.98, 6.165, 16.336], [-6.929, 8.815, 18.456], [-5.562, 4.817, 18.433], [-7.392, 6.417, 18.456], [-11.074, 9.6, 18.436], [-9.231, 8.03, 18.433], [-9.699, 5.617, 18.48], [-5.085, 7.215, 18.456], [-2.778, 4.294, 20.55], [-4.623, 5.892, 20.55], [-6.469, 7.491, 20.55], [-6.93, 5.093, 20.55], [-8.315, 9.089, 20.55], [-8.776, 6.692, 20.55], [-10.622, 8.29, 20.55], [-7.853, 7.757, 22.606], [-9.699, 9.356, 22.606], [-8.315, 5.36, 22.606], [-5.546, 8.556, 22.606], [-10.161, 6.958, 22.606], [-4.162, 4.56, 22.606], [-6.008, 6.159, 22.606]]}, "structure_relaxed_by_DFT": {"cell_angstrom": [[-3.23, 5.595, 0.0], [-6.46, 0.0, 0.0], [0.0, 0.0, 28.106]], "elements": ["Pd", "Pd", "Pd", "Si", "Si", "Pd", "Pd", "Pd", "Si", "Pd", "Pd", "Pd", "Si", "Si", "Pd", "Pd", "Pd", "Si", "Pd", "Pd", "Pd", "Si", "Si", "Pd", "Pd", "Pd", "Si", "Cu", "Cu", "Cu", "Cu", "Cu", "Cu", "Cu", "Cu", "Cu", "Cu", "Cu", "Cu", "Cu", "Cu", "Cu", "Cu", "Cu", "Cu", "Cu", "Cu", "Cu", "Cu", "Cu", "Cu", "Cu", "Cu", "Cu", "Cu"], "positions_angstrom": [[-1.777, 0.001, 5.5], [-5.573, 1.537, 5.502], [-2.344, 4.056, 5.5], [-6.461, 3.729, 5.772], [-3.232, 1.864, 5.774], [-7.177, 5.592, 7.216], [-4.488, 3.417, 7.216], [-1.259, 2.177, 7.217], [-3.231, 5.594, 7.144], [-1.71, 0.0, 8.963], [-5.605, 1.481, 8.963], [-2.375, 4.114, 8.963], [-6.46, 3.73, 8.963], [-3.23, 1.865, 8.963], [-3.907, -0.015, 10.705], [-4.522, 3.391, 10.705], [-1.266, 2.222, 10.705], [-0.001, 0.002, 10.693], [-4.919, 5.619, 12.427], [-5.6, 1.454, 12.427], [-8.867, 4.126, 12.427], [-6.462, 3.733, 12.45], [-3.232, 1.868, 12.518], [-3.929, -0.047, 14.088], [-4.543, 3.431, 14.089], [-1.225, 2.225, 14.088], [-3.232, 5.601, 14.303], [-7.845, 7.715, 16.277], [-9.696, 9.343, 16.071], [-8.32, 5.334, 16.346], [-5.572, 8.558, 16.268], [-10.14, 6.945, 16.347], [-4.168, 4.564, 16.343], [-5.98, 6.168, 16.27], [-6.929, 8.813, 18.388], [-5.559, 4.818, 18.374], [-7.387, 6.416, 18.39], [-11.073, 9.601, 18.374], [-9.229, 8.03, 18.376], [-9.697, 5.618, 18.428], [-5.083, 7.219, 18.387], [-2.776, 4.286, 20.488], [-4.622, 5.884, 20.488], [-6.468, 7.483, 20.488], [-6.929, 5.085, 20.488], [-8.313, 9.081, 20.488], [-8.775, 6.684, 20.488], [-10.621, 8.282, 20.488], [-7.852, 7.749, 22.544], [-9.698, 9.348, 22.544], [-8.313, 5.352, 22.544], [-5.545, 8.549, 22.544], [-10.159, 6.95, 22.544], [-4.16, 4.552, 22.544], [-6.006, 6.151, 22.544]]}, "run_times": ["search of a film's placings with PET-MAD (55 atoms): 58 s on 16 vCPUs (AMD EPYC).", "r²SCAN+rVV10 relaxation of a slab, 5 runs (27 to 55 atoms): 33 to 181 s each on 16 vCPUs (AMD EPYC)."]}